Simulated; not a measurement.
{"material": "amorphous H₄₀N₃₀B₂₀Si₁₀ at 2.261 g/cm³", "nominal_atomic_percent": {"B": 20.0, "H": 40.0, "N": 30.0, "Si": 10.0}, "how_its_cells_were_made": "Learned potentials (NEPs) cooled 6 melts of about 140 atoms (starting temperature 3600 to 3900 K) at 7.8 to 33 K/ps, at the stated density. Of several coolings of each, the amorphous one of lowest energy was annealed by the learned potential PET-MAD. The amorphous ones were 6 from the NEP fitted to PBEsol. VASP, in r²SCAN+rVV10 without spin, then relaxed each glass's atoms at 0 K. Springs hindered gas molecules from forming while it was hot. The density is an input. So fast a quench leaves far more dangling bonds than a real film has, and the composition may really crystallise or unmix.", "cell": "Number 5 of 6. One cell's values scatter about the glass's.", "atoms_in_the_cell": {"B": 28, "H": 56, "N": 42, "Si": 14}, "structure": {"method": "A learned potential's quench, last relaxed in r²SCAN+rVV10 by our DFT code.", "cubic_cell_side_angstrom": 9.948, "positions_angstrom": {"B": [[2.8, 7.95, 2.38], [8.94, 7.46, 7.78], [6.39, 1.08, 8.36], [4.14, 0.89, 7.09], [2.11, 1.83, 8.33], [8.37, 6.82, 2.21], [6.98, 7.67, 4.21], [9.17, 4.71, 1.04], [9.35, 0.25, 1.55], [2.36, 5.23, 4.93], [5.21, 0.76, 3.22], [4.9, 6.91, 9.94], [7.69, 5.17, 4.41], [0.11, 4.35, 4.99], [4.1, 2.35, 2.23], [5.19, 4.84, 5.33], [5.16, 4.93, 7.96], [3.18, 5.84, 1.23], [8.51, 1.51, 9.58], [7.54, 9.18, 2.14], [0.84, 6.42, 1.7], [1.29, 5.07, 9.64], [8.69, 3.24, 3.15], [6.32, 3.05, 3.77], [4.25, 2.36, 4.91], [1.46, 6.03, 6.14], [2.42, 3.39, 0.5], [6.24, 1.62, 6.01]], "H": [[5.33, 3.51, 1.07], [3.25, 8.37, 1.31], [8.89, 2.07, 3.5], [7.06, 5.52, 1.28], [6.73, 4.44, 6.61], [3.64, 6.33, 7.81], [4.64, 3.75, 5.52], [4.76, 6.66, 2.07], [9.01, 0.85, 5.1], [2.73, 3.27, 6.57], [5.13, 0.09, 4.19], [5.85, 7.26, 4.31], [7.08, 4.0, 2.06], [3.98, 5.54, 3.73], [1.73, 8.88, 7.11], [8.02, 1.21, 7.05], [3.06, 0.25, 4.75], [0.28, 3.37, 5.76], [4.84, 7.95, 5.94], [1.76, 6.47, 5.01], [1.55, 8.25, 9.86], [3.09, 2.56, 4.88], [6.42, 7.45, 2.13], [6.36, 7.57, 6.52], [3.82, 7.06, 9.34], [1.74, 6.88, 6.91], [4.73, 8.63, 3.03], [6.44, 5.6, 9.52], [9.71, 2.76, 1.54], [6.49, 3.49, 8.64], [5.86, 5.06, 3.33], [5.21, 8.68, 1.12], [7.48, 9.06, 7.85], [8.65, 3.56, 7.31], [7.61, 8.34, 9.33], [1.22, 3.23, 0.42], [0.88, 1.12, 9.72], [2.65, 7.97, 5.33], [9.21, 1.62, 8.64], [0.11, 9.5, 0.91], [7.72, 9.16, 0.95], [3.76, 9.75, 6.77], [4.93, 8.35, 7.75], [9.5, 9.84, 7.1], [8.42, 5.91, 9.18], [2.93, 1.38, 7.34], [0.58, 1.53, 4.11], [1.21, 0.77, 5.68], [6.67, 9.18, 5.67], [7.84, 2.63, 5.19], [0.73, 0.2, 8.41], [1.32, 2.34, 7.58], [3.53, 0.4, 1.42], [8.72, 4.0, 0.12], [3.33, 5.0, 9.31], [0.06, 7.7, 8.26]], "N": [[0.36, 5.58, 0.62], [3.87, 5.66, 4.75], [9.74, 7.09, 2.47], [4.84, 1.66, 6.03], [5.48, 8.32, 0.21], [7.09, 1.42, 9.54], [5.79, 6.09, 8.92], [5.18, 2.5, 1.06], [2.9, 3.22, 1.94], [4.94, 0.86, 8.46], [2.24, 6.58, 2.0], [1.29, 1.68, 3.41], [7.25, 7.76, 2.62], [7.85, 6.54, 4.75], [1.76, 8.95, 2.88], [7.0, 2.14, 4.86], [6.0, 5.16, 6.64], [1.02, 4.65, 8.28], [8.41, 5.98, 8.15], [7.71, 8.2, 8.33], [6.63, 0.5, 2.56], [4.98, 2.37, 3.57], [7.24, 9.02, 4.85], [4.63, 6.05, 1.26], [0.15, 8.32, 5.04], [8.79, 1.43, 1.03], [0.01, 5.58, 5.98], [1.43, 0.65, 8.99], [7.01, 1.09, 7.09], [6.23, 4.6, 4.17], [2.96, 2.62, 9.26], [7.25, 3.11, 2.51], [8.92, 9.65, 2.86], [9.77, 3.61, 2.13], [3.77, 5.33, 7.69], [1.45, 4.44, 4.18], [4.05, 7.92, 3.23], [2.68, 4.97, 0.15], [5.48, 3.6, 8.54], [8.72, 4.21, 4.3], [3.87, 0.82, 2.4], [8.03, 5.63, 1.54]], "Si": [[6.96, 1.74, 1.35], [4.42, 9.04, 8.96], [9.49, 4.77, 7.47], [1.48, 3.3, 2.9], [2.45, 9.43, 0.06], [7.91, 0.53, 4.14], [9.08, 7.15, 5.76], [4.59, 2.39, 9.32], [2.48, 0.44, 3.42], [6.79, 6.72, 7.6], [3.96, 7.53, 4.87], [2.39, 4.54, 7.17], [0.69, 9.46, 6.22], [0.23, 8.49, 3.35]]}}, "density": {"method": "It's an input.", "g_per_cm3": 2.26}, "pressure": {"method": "The static pressure at that density, in r²SCAN+rVV10 by our DFT code.", "known_error": "It was within 1.5 GPa of VASP's in 19 films. It depends on the quench, and isn't a prediction of a deposited film's stress.", "gpa": 7.5}, "thermal_conductivity": {"method": "Calculated by the harmonic theory of Allen and Feldman, in r²SCAN+rVV10 without spin, by our plane-wave PAW DFT code. That relaxed the cell's atoms again at its volume, to 0.003 eV/Å, and found its force constants by perturbation theory, at 500 eV and the k-point (¼, ¼, ¼). They were interpolated to 4×4×4 wavevectors, with the long-ranged forces of the Born charges. A mode's diffusivity sums its couplings to the others by the heat flux, and we gave that sum's delta function a Gaussian's standard deviation of 2.1 meV, which is four spacings of the lower half of the modes. The modes have Bose–Einstein statistics, and the structure is frozen at every temperature. Anharmonicity, the long free paths of sound waves, any electrons' heat and a film's interfaces are left out.", "known_error": "It failed its check, and can read far too low. For 17 films of silicon nitride, silicon and carbon at room temperature, it gave a median 0.7 of the measured value, and 0.4 to 1.0 for eight in ten. It told them apart no better than one constant does. Hydrogenated silicon came out at a third of the measured value, and a bulk diamond-like carbon at under a tenth. Three carbon films read 0.8 to 1.5 at room temperature, and 0.4 to 0.9 at 100 K.", "cautions": ["Some of these results are doubtful; see the notes after them."], "at_300_k_w_per_m_k": 0.934, "along_x_y_and_z_at_300_k_w_per_m_k": [1.01, 0.861, 0.928], "by_temperature_w_per_m_k": {"100 K": 0.356, "150 K": 0.546, "200 K": 0.701, "250 K": 0.829, "300 K": 0.934, "400 K": 1.09, "500 K": 1.2, "600 K": 1.27}, "notes_on_the_results": {"cautions": ["In this cell, halving or doubling the Gaussian changes the value at 100 K by 15%."]}}, "dielectric_response": {"method": "Perturbation theory in r²SCAN+rVV10 by our DFT code, on a shifted 2×2×2 mesh, with the ions' part from the harmonic modes at Γ. One soft mode can dominate that part in a cell.", "known_error": "These weren't checked against measurements, and defect levels in a quenched cell's gap can inflate them. In 16 cells the electronic constant was a median 7% above that of a method in VASP, and the static one 11%.", "electronic_dielectric_constant": 4.19, "static_dielectric_constant": 7.68, "mean_born_charges_e": {"B": 1.73, "H": -0.08, "N": -1.99, "Si": 2.83}}, "run_times": ["r²SCAN+rVV10 relaxation, perturbation theory with a field and Allen–Feldman sums in our DFT code (140 atoms): 672 s on 16 vCPUs (AMD EPYC)."]}